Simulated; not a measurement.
{"material": "amorphous Hf₇₉Si₂₁ oxynitride with 14% N", "family": "amorphous high-κ oxides", "design": {"base": "Hf", "second": "Si", "second_percent": 21, "third": null, "third_percent": 0, "fourth": null, "fourth_percent": 0, "nitrogen": 14}, "nominal_atomic_percent": {"Hf": 27.53, "N": 9.12, "O": 56.03, "Si": 7.32}, "method": "One cell of this glass, which learned potentials quenched from the melt and DFT then relaxed. One cell's values scatter about the glass's. Springs kept the hot anions from pairing. So fast a quench leaves more disorder than a real glass has, and the composition may really crystallise or unmix. VASP then calculated the cells in r²SCAN+rVV10 at one k-point, without spin. A cell counts as relaxed if no force is over 0.15 eV/Å. A learned potential proposes how the ions follow a strain or a field, and directions in which it slides are pinned. That can leave one cell's modulus a fifth too high. The moduli are Voigt's averages, an upper bound. Neighbours are counted within 1.32 times the cation's usual distance to its three nearest anions, and their means are over the cations. The mean bond length averages each kind of bond's median. The formation energy is from the elements' crystals and molecules, whose runs had their own cutoff and k-meshes, with no correction. The electrons' responses are plain r²SCAN's. The spectrum is of independent electrons on a finer mesh, with the empty bands raised by HSE06's shift. Tauc's line is fitted where α is 30,000 to 200,000 per cm, and no gap is given where it ends well below the cells' lowest transitions. The index is at 633 nm, from ε∞ in a finite field, with that spectrum's dispersion.", "check_against_measurements": {"summary": "Against measurements on dense films and bulk glasses of oxides and oxynitrides, this method's mean error, and its root-mean-square error in a change, were: density 1% low and 5% (45 cases); Young's modulus 18% low and 21% (29 cases); index 1% high and 3% (34 cases); dielectric constant κ 3% low and 37% (76 cases); Tauc gap 13% low and 23% (31 cases, and 1 with no value). Over amorphous materials of all sorts, they were 1% high and 2% for 50 bond lengths, and 1% high and 13% for 53 coordination numbers. No formation energy or thermal conductivity was compared.", "properties": {"density": {"bar": "met", "least_change_taken_as_resolved": "12%"}, "Young's modulus": {"bar": "missed, with an error in a change of 21% (23% among films), against a bar of 11% and 64% for predicting no change", "least_change_taken_as_resolved": "26%"}, "refractive index": {"bar": "missed, with an error in a change of 4.1% among films, against a bar of 3.5% and 19% for predicting no change", "least_change_taken_as_resolved": "7%"}, "dielectric constant κ": {"bar": "missed, with an error in a change of 37% (45% among films), against a bar of 15% and 90% for predicting no change", "least_change_taken_as_resolved": "57%"}, "Tauc gap": {"bar": "missed, with an error in a change of 23%, against a bar of 9% and 39% for predicting no change", "least_change_taken_as_resolved": "26%"}, "mean bond length": {"bar": "missed, with an error in a change of 2.7% among films, against a bar of 2% and 22% for predicting no change", "least_change_taken_as_resolved": "4%"}, "mean coordination number": {"bar": "missed, with an error in a change of 13% (15% among films), against a bar of 10% and 69% for predicting no change", "least_change_taken_as_resolved": "17%"}}}, "atoms_in_the_cell": {"Hf": 26, "N": 8, "O": 54, "Si": 7}, "density_g_per_cm3": 8.314, "youngs_modulus_gpa": 119.753, "mean_coordination": 5.758, "mean_bond_length_angstrom": 2.034, "formation_energy_ev_per_atom": -3.275, "static_dielectric_constant": 17.595, "refractive_index": 2.082, "tauc_gap_ev": 4.56, "bulk_modulus_gpa": 95.529, "shear_modulus_gpa": 46.377, "electronic_dielectric_constant": 4.192, "hse06_gap_between_levels_at_gamma_ev": 4.072, "failures": [], "structure_from_the_learned_potential": {"cubic_cell_side_angstrom": 10.586, "positions_angstrom": {"Hf": [[0.903, 4.007, 4.984], [5.823, 5.543, 9.418], [3.724, 10.186, 7.631], [9.624, 3.082, 0.496], [7.948, 2.96, 8.048], [6.779, 2.98, 1.496], [4.278, 2.363, 9.203], [0.333, 9.402, 4.157], [4.425, 0.215, 0.961], [8.647, 10.41, 1.307], [5.649, 0.543, 4.246], [8.752, 1.624, 4.066], [0.203, 6.065, 2.319], [9.016, 7.999, 9.623], [7.749, 6.287, 1.404], [4.215, 6.686, 1.68], [2.511, 3.948, 0.932], [1.287, 8.531, 0.678], [6.751, 0.295, 8.903], [1.069, 1.236, 6.927], [0.736, 8.094, 7.107], [5.324, 8.398, 5.917], [0.22, 4.942, 8.013], [8.448, 6.306, 5.195], [8.434, 9.723, 6.496], [2.736, 6.386, 9.26]], "N": [[1.86, 6.23, 7.273], [3.223, 1.864, 7.481], [2.28, 2.079, 5.023], [4.648, 10.358, 5.835], [6.754, 2.531, 3.579], [4.655, 0.214, 9.473], [1.469, 5.71, 3.927], [1.639, 8.251, 5.22]], "O": [[3.09, 4.264, 5.984], [6.609, 9.522, 7.494], [3.83, 4.832, 2.071], [2.217, 2.634, 2.411], [4.09, 4.257, 9.901], [6.265, 4.883, 0.727], [7.842, 2.882, 5.957], [1.545, 8.041, 9.296], [7.112, 4.749, 8.172], [2.539, 2.138, 10.444], [6.089, 7.017, 2.422], [0.573, 3.214, 6.894], [4.446, 6.898, 10.233], [0.801, 1.011, 8.894], [4.151, 8.262, 7.526], [0.518, 4.308, 1.304], [7.248, 7.751, 5.928], [9.888, 6.686, 8.289], [4.88, 8.88, 1.343], [5.126, 2.739, 5.505], [2.093, 6.599, 0.847], [1.485, 0.166, 3.305], [5.804, 9.061, 3.896], [5.139, 2.117, 0.716], [0.507, 8.118, 2.529], [7.494, 0.291, 5.069], [8.54, 1.82, 1.949], [7.764, 9.742, 10.134], [6.059, 2.247, 8.324], [9.675, 6.763, 0.608], [2.256, 10.323, 0.475], [9.655, 9.127, 8.014], [9.304, 10.377, 3.201], [0.075, 1.34, 0.732], [4.388, 5.694, 7.825], [6.841, 5.044, 4.959], [8.462, 4.341, 1.54], [10.21, 0.378, 5.661], [10.123, 9.335, 0.266], [9.613, 3.676, 9.124], [3.214, 7.69, 3.049], [7.787, 2.263, 10.261], [9.662, 8.256, 5.551], [3.844, 6.682, 5.319], [8.971, 6.291, 3.26], [7.812, 8.529, 1.844], [1.571, 4.78, 9.538], [6.433, 0.004, 2.042], [1.785, 9.909, 7.243], [7.314, 6.911, 10.034], [8.327, 0.916, 7.77], [9.946, 5.231, 5.985], [10.151, 3.037, 4.006], [3.962, 0.832, 3.003]], "Si": [[3.549, 2.662, 6.021], [2.433, 7.095, 4.335], [6.607, 3.445, 5.014], [2.456, 1.431, 3.44], [3.346, 5.758, 6.601], [6.244, 8.793, 2.327], [1.354, 1.005, 10.385]]}}, "structure_relaxed_by_dft": {"cubic_cell_side_angstrom": 10.51, "positions_angstrom": {"Hf": [[0.937, 3.961, 4.93], [5.84, 5.573, 9.294], [3.676, 10.108, 7.627], [9.571, 3.049, 0.514], [7.887, 2.95, 7.961], [6.72, 2.979, 1.489], [4.224, 2.391, 9.196], [0.29, 9.314, 4.082], [4.391, 0.22, 0.984], [8.656, 10.417, 1.238], [5.581, 0.581, 4.229], [8.693, 1.615, 4.053], [0.142, 5.962, 2.314], [9.011, 7.982, 9.536], [7.702, 6.288, 1.369], [4.238, 6.637, 1.633], [2.524, 3.977, 1.0], [1.332, 8.383, 0.692], [6.707, 0.322, 8.863], [0.996, 1.199, 6.895], [0.744, 8.009, 7.04], [5.272, 8.344, 5.876], [0.195, 4.884, 7.958], [8.388, 6.256, 5.184], [8.342, 9.63, 6.433], [2.757, 6.244, 9.162]], "N": [[1.862, 6.127, 7.183], [3.158, 1.849, 7.5], [2.232, 1.943, 5.061], [4.6, 10.299, 5.836], [6.676, 2.538, 3.549], [4.631, 0.249, 9.431], [1.478, 5.669, 3.866], [1.654, 8.224, 5.17]], "O": [[3.081, 4.187, 5.863], [6.546, 9.438, 7.475], [3.926, 4.785, 2.112], [2.169, 2.735, 2.554], [3.997, 4.313, 9.838], [6.23, 4.889, 0.661], [7.797, 2.871, 5.883], [1.516, 7.899, 9.241], [7.129, 4.783, 8.026], [2.508, 2.118, 10.492], [6.083, 6.976, 2.435], [0.522, 3.173, 6.842], [4.45, 6.895, 10.107], [0.773, 1.036, 8.885], [4.078, 8.178, 7.476], [0.511, 4.238, 1.3], [7.206, 7.726, 5.888], [9.797, 6.647, 8.168], [4.886, 8.813, 1.308], [5.091, 2.646, 5.502], [2.148, 6.411, 0.835], [1.414, 0.165, 3.193], [5.737, 9.016, 3.879], [5.061, 2.159, 0.73], [0.494, 8.0, 2.514], [7.411, 0.288, 5.039], [8.493, 1.867, 1.97], [7.759, 9.68, 10.041], [6.003, 2.313, 8.31], [9.658, 6.717, 0.588], [2.261, 10.196, 0.468], [9.62, 9.101, 7.933], [9.191, 10.29, 3.159], [0.047, 1.264, 0.797], [4.407, 5.594, 7.696], [6.732, 5.039, 4.969], [8.404, 4.339, 1.498], [10.094, 0.374, 5.571], [10.127, 9.266, 0.276], [9.492, 3.654, 9.084], [3.165, 7.685, 2.939], [7.732, 2.115, 10.218], [9.602, 8.167, 5.491], [3.834, 6.635, 5.219], [8.856, 6.227, 3.246], [7.785, 8.498, 1.796], [1.514, 4.698, 9.464], [6.377, 0.052, 2.037], [1.735, 9.832, 7.227], [7.297, 6.911, 9.918], [8.261, 0.926, 7.679], [9.908, 5.19, 5.91], [10.077, 3.036, 3.957], [3.89, 0.839, 2.986]], "Si": [[3.508, 2.575, 6.013], [2.419, 7.071, 4.249], [6.528, 3.437, 4.979], [2.385, 1.415, 3.44], [3.344, 5.684, 6.485], [6.232, 8.763, 2.319], [1.34, 0.964, 10.368]]}}, "run_times": ["melt and quench on the learned potential PET-MAD-S 1.6 (with VASP's single points, to correct its pressure), 6 runs (95 to 106 atoms): 6,782 to 10,440 s each on 4 vCPUs (AMD EPYC).", "r²SCAN+rVV10 relaxation in VASP, 6 runs (95 to 106 atoms): 364 to 856 s each on 16 vCPUs (AMD EPYC, Intel Xeon).", "r²SCAN response to a field in VASP, 4 runs (95 to 106 atoms): 790 to 1,840 s each on 16 vCPUs (AMD EPYC, Intel Xeon).", "r²SCAN+rVV10 force constants in VASP, 4 runs (95 to 106 atoms): 493 to 1,066 s each on 16 vCPUs (AMD EPYC, Intel Xeon).", "r²SCAN+rVV10 elastic constants in VASP, with no result: 1,617 s on 16 vCPUs (AMD EPYC).", "HSE06 levels in VASP, 4 runs (95 to 106 atoms): 214 to 292 s each on 16 vCPUs (AMD EPYC, Intel Xeon).", "r²SCAN optical spectrum in VASP, 4 runs (95 to 106 atoms): 428 to 886 s each on 16 vCPUs (AMD EPYC, Intel Xeon).", "r²SCAN+rVV10 elastic constants in VASP, 5 runs (95 to 103 atoms): 1,008 to 1,454 s each on 16 vCPUs (AMD EPYC, Intel Xeon)."]}